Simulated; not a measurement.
{"formula": "TiCo2Rh", "space_group": "P4/mmm", "property": "magnetic moments under pressure", "method": {"name": "r²SCAN, from cells of slightly less and more volume with the shape and atoms relaxed, at 0 K", "program": "dft", "known_error": "In our tests of r²SCAN on three strongly magnetic metals, the net moment's fall with pressure was within 12% of the measured one in two of them, but three times too small in YFe₂, and in 29 crystals whose d ln m/d ln V was 1 or more, another meta-GGA found no magnetic order in half, and typically differed by a factor of two in the rest."}, "notes": ["The remaining notes are on the crystal's structure and ground state.", "r²SCAN puts the magnetic metals Cr, Fe and Co too low in energy beside many of their compounds, so one that has been made can seem unstable, most of all where that element is among its competing phases.", "r²SCAN can give a metal moments that are too large, or that the real one lacks, and can choose the wrong order."], "values": {"log_moment_slope_with_log_volume": 0.67, "hydrostatic_bulk_modulus_GPa": 194}, "structure": {"cell": {"a": 3.561, "c": 4.012}, "sites": [["Ti", "1a", 0, 0, 0], ["Co", "2e", 0, 0.5, 0.5], ["Rh", "1c", 0.5, 0.5, 0]], "relaxed_in": "r²SCAN", "starting_structure": "a calculated one from the Open Quantum Materials Database"}, "ground_state": {"method": "r²SCAN", "program": "dft", "energy_above_hull_meV_per_atom": 48, "magnetic_order": "ferromagnetic"}, "notes_on_the_results": {"notes": ["With 2% less and more volume (steps of 0.02 in ln V), and the shape and atoms relaxed, in the same magnetic order, the pressure changes by +4.04 and −3.72 GPa, which is a bulk modulus of 194 GPa. Each 1% of volume changes a by 0.25% and c by 0.50%.", "The integral of the spin density's size, which is 1.08 μB per atom, changes by −1.31% when squeezed and by +1.38% when stretched, so d ln m/d ln V is 0.67. The net moment changes by −0.009 and +0.007 μB per formula unit."]}, "run_times": {"this_property": ["r²SCAN relaxation in a fixed cell, 7 runs (4 atoms, 4,056 k-points, spin-polarised, 1 step): 12 to 15 s each on 16 vCPUs, summing to 92 s."]}}